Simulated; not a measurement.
{"fragment": "CH", "formula": "CH", "covered_by": "Si*, 17 in the cell, or 16.5 a nm²", "face": "Ir(111)", "about": "Part of a network of reactions for the thermal atomic layer deposition of Ir on itself. The slab was cut from the crystal at rev-vdW-DF2's lattice (a = 3.859 Å), and is 11.1 Å thick, with its lowest 67% of atoms held. In rev-vdW-DF2's tests of this slab with Cl, CO and an adatom, a finer k-mesh than the energies' moved an energy of adsorption by up to 0.02 eV (1.0%), a wider cell (where the site was the same) by 0.05 eV (2.3%), and more held layers by 0.06 eV (2.9%), where the percentages are of those energies' mean size.", "method": "Plane-wave PAW DFT in our DFT code. rev-vdW-DF2 made the structures and vibrations, from starts that learned potentials proposed, and r²SCAN+rVV10, optB88-vdW and RPBE are single points on those structures. optB88-vdW is close kin to rev-vdW-DF2, so their agreement shows little. RPBE has no dispersion, so it binds large fragments too weakly, to the slab and to each other. A star marks what is adsorbed. Energies are electronic, with no zero-point energy unless they say so. PET-MAD ran with D3 dispersion. The slab is Ir96, with its lowest 64 atoms held, in a cell of 1.03 nm² by 27.5 Å, with a dipole correction. Its k-mesh is 2×2 shifted for structures and 3×3 shifted for energies, which are extrapolated from a Gaussian smearing of 0.2 eV. Each energy had a search for lower electronic states. rev-vdW-DF2's also tested for a magnet, and the other methods have spin only where it found one. In a bond or a structure the slab's atoms are marked (s) and the layer's (l), and z is from the slab's highest atom under the layer alone. Atoms count as bonded within 1.22 times the sum of their covalent radii plus 0.1 Å, and hollows of different stacking aren't told apart. Wavenumbers are with the slab held still, so by the reduced mass the stretch of a bond to one of its atoms is too low, by up to about half where that atom is much the lighter. The layer is held still too, so the stretch of a heavy atom's bond to one of its light atoms can be several times too low. The layer serves as the surface. Its atoms stay near their places in the lowest arrangement found in which all touch the slab, and none of the slab's moves by over about 1.8 Å. Each energy is taken against that layer alone. Whatever the equation names is added to the whole layer. Whether such a layer would form, or last at a process's temperature, isn't tested here.", "the_layer_alone_in_rev-vdW-DF2": {"copies_by_their_bonds": {"Si to 3 Ir": 10, "Si to 2 Ir": 3, "Si to 1 Ir": 2, "no bond to the slab": 1, "Si to 4 Ir": 1}, "contacts_of_bonding_length_between_copies": {"Si–Si": 34}}, "known_errors": ["Against 9 binding energies of H, O and small molecules on Ru, Rh and Ir, derived from measurements, the mean absolute error was 0.33 eV (29% of the mean size) in rev-vdW-DF2, 0.49 (43%) in r²SCAN+rVV10, 0.33 (29%) in optB88-vdW and 0.29 (25%) in RPBE. In rev-vdW-DF2, all of them were too strong. RPBE's error is mostly that of NH₃ and two alkanes, which it binds too weakly or not at all. In rev-vdW-DF2, 7 differences between them of over 0.2 eV (0.61 on average) were 25% off, and 100% had the right sign. So rev-vdW-DF2 missed our pass mark (0.2 eV and 25%, with differences under 50% off and 85% right in sign). Trends between faces are barely tested. No measured case had a halogen, a precursor or a large ligand, or was on Mo or a compound.", "That check is of clean faces. Among spectators only two values were checked, water's binding among O on Ru and CO's barrier to burning among O on Rh (with 0.44 of a layer, against the measured 0.5), and the mean absolute error was 0.18 eV (20% of the mean size) in rev-vdW-DF2, 0.33 (37%) in r²SCAN+rVV10, 0.18 (21%) in optB88-vdW and 0.27 (30%) in RPBE. These are too few for a pass.", "A lower arrangement may exist. A fragment that is no step's reactant has seldom had such a start.", "Of 161 random states and tops on covered faces, a search twice as long from another seed found one lower by over 0.1 eV for 29 (18%), by 1.12 eV at most, and only a higher one for 25. It found one for 1 of the 2 that had none.", "In 14 random cases with no spin in the narrower cells, VASP's r²SCAN+rVV10 gave the saddles' heights over their two ends within 0.008 eV of this program's on average (1.0% of their mean size), and 0.04 eV at worst."], "search": "The learned potential PET-MAD relaxed 32 starts, and then 16 changes to the lowest. Another learned potential relaxed the lowest again, with more starts. DFT relaxed 5 of the proposed structures.", "reaction": "CH4(g) → CH* + 1.5 H2(g)", "its_energy_eV": {"covered": {"rev-vdW-DF2": -0.06, "r²SCAN+rVV10": -0.1, "optB88-vdW": -0.36, "RPBE": 0.44, "range": "0.80 eV, 333% of their mean size (0.30 eV without RPBE)", "signs": "differ, but only by RPBE's"}, "clean": {"rev-vdW-DF2": 0.41, "r²SCAN+rVV10": 0.41, "optB88-vdW": 0.49, "RPBE": 0.82}}, "rise_from_the_clean_face_eV": {"rev-vdW-DF2": -0.47, "r²SCAN+rVV10": -0.51, "optB88-vdW": -0.84, "RPBE": -0.38, "range": "0.46 eV, 84% of their mean size (0.37 eV without RPBE)", "signs": "agree"}, "in_rev-vdW-DF2": {"bonded": "C to 3 Si", "bonded_on_the_clean_face": "C to 3 Ir", "bonds_to_the_slab_Å": {"C1–Si(l)": [1.89, 1.89, 1.89]}, "own_bonds_Å": {"C1–H2": 1.1}, "bader_charge_e": -1.96, "bader_charges_e": {"C1": -2.02, "H2": 0.06}, "work_function_eV": {"the_layer_alone": 4.68, "with_it": 4.51}, "wavenumbers_cm-1": "554 579 586 881 883 2993", "structure_Å": "C1 0.00 0.00 3.04; H2 0.00 0.00 4.14; Si(l) -0.04 1.69 2.19; Si(l) -1.46 -0.85 2.20; Si(l) 1.44 -0.88 2.19"}, "doubts": ["Some of these results are doubtful; see the notes after them."], "notes_on_the_results": {"doubts": ["CH* moves distant atoms of the slab or the layer by up to 0.83 Å, so its energy may include a change of the face itself.", "The layer itself may not last. In rev-vdW-DF2 a structure of it in which a copy rose out of contact with the slab lay 0.70 eV lower, and was set aside."]}, "run_times": ["a search for a fragment's layers with the learned potential PET-MAD (114 atoms): 1,962 s on 16 vCPUs (AMD EPYC).", "anneals by molecular dynamics, and relaxations with a learned potential, and not DFT (113 atoms): 117 s on one shared H100.", "relaxations with a learned potential, and not DFT, 2 runs (113 to 115 atoms): 1 to 9 s each on one shared H100.", "rev-vdW-DF2 relaxation of a slab in our DFT code, 10 runs (113 to 115 atoms): 109 to 336 s each on 16 vCPUs (AMD EPYC, Intel Xeon).", "rev-vdW-DF2 single point on a slab in our DFT code, with a search for lower electronic states, 3 runs (113 to 115 atoms): 45 to 1,543 s each on 16 vCPUs (AMD EPYC, Intel Xeon).", "a search for a fragment's poses with the learned potential PET-MAD (115 atoms): 269 s on 16 vCPUs (AMD EPYC).", "r²SCAN+rVV10 single point on a slab in our DFT code, with a search for lower electronic states, 2 runs (113 to 115 atoms): 422 to 750 s each on 16 vCPUs (Intel Xeon).", "optB88-vdW single point on a slab in our DFT code, with a search for lower electronic states, 2 runs (113 to 115 atoms): 93 s each on 16 vCPUs (AMD EPYC).", "RPBE single point on a slab in our DFT code, with a search for lower electronic states, 2 runs (113 to 115 atoms): 64 to 194 s each on 16 vCPUs (AMD EPYC, Intel Xeon).", "rev-vdW-DF2 force constants of an adsorbate by finite differences in our DFT code (115 atoms): 1,276 s on 16 vCPUs (Intel Xeon)."]}